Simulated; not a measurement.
{"formula": "RbMnInCl4", "space_group": "P2_1/m", "property": "altermagnetism and spin splitting", "method": {"name": "r²SCAN+U+rVV10 (U = 1.7 eV on Mn)", "program": "dft", "known_error": "Its classing of a given order agreed with a second analysis for all 137 antiferromagnets in our tests, so it is as sure as the calculated order and structure."}, "notes": ["These values belong to the calculated collinear order, which may well not be the real one, and another order would have others.", "The remaining notes are on the crystal's structure and ground state.", "In our tests on five chlorides and bromides, the gap in r²SCAN with a U was up to 1.5 eV too narrow.", "r²SCAN+U+rVV10 can choose the wrong magnetic order, or give one to a crystal that really has none."], "caution": "The crystal's structure or ground state is in some doubt; see the notes after the results.", "structure": {"cell": {"a": 6.463, "b": 7.086, "c": 9.871, "beta": 114.56}, "sites": [["Rb", "2e", 0.1416, 0.25, 0.4087], ["Mn", "2e", 0.7165, 0.25, 0.7881], ["In", "2e", 0.3719, 0.25, 1.0275], ["Cl", "2e", 0.9325, 0.25, 0.0512], ["Cl", "2e", 0.9648, 0.25, 0.6714], ["Cl", "4f", 0.5219, 0.0159, 0.2961]], "relaxed_in": "r²SCAN+U+rVV10 (U = 1.7 eV on Mn)", "starting_structure": "a calculated one from the Alexandria database"}, "values": {"is_altermagnet": false, "largest_spin_moment_within_a_sphere_μB": 4.29}, "ground_state": {"method": "r²SCAN+U+rVV10", "program": "dft", "energy_above_hull_meV_per_atom": 61, "magnetic_order": "antiferromagnetic"}, "notes_on_the_results": {"notes": ["In the calculated order, spins are opposed in all of the Mn–Mn pairs at 5.54 Å and in all at 6.28 Å. The real crystal's pattern can be another.", "It isn't an altermagnet, since an inversion takes one spin's atoms to the other's, which makes the two spins' bands the same at every k-point. None of the orders that were searched is one.", "The remaining notes are on the crystal's structure and ground state.", "The crystal's relaxation moved far from the starting structure."]}}